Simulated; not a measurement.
{"formula": "LaSc3(BO3)4", "space_group": "C2/c", "property": "surface energy and band edges", "of": {"face": "(1 1 -1)", "termination": "O, with 2 O at 0.69 Å beneath it as cut"}, "method": {"name": "r²SCAN on a slab, with HSE06 for the band edges that are marked so", "program": "dft", "known_error": "In our tests on ten faces, ionisation energies were on average 0.4 eV off in HSE06 and 0.8 in r²SCAN, and up to 1.1 and 1.7 too low (MgO), and seven faces' affinities 0.3 and 0.4 eV off on average, and up to 0.9 and 1.2; the surface energy is untested."}, "notes": ["The band edges are the crystal's own, and leave out the face's states in the gap.", "The cut breaks 7.9 Sc–O (2.06 to 2.14 Å) and 2.6 La–O (2.49 Å) bonds per nm², for the two new faces together.", "The slab is bare and stoichiometric. A learned potential (PET-OMat) chose its cut and starting positions, from which r²SCAN relaxed it, with its middle held. A reconstruction may have been missed.", "The remaining notes are on the crystal's structure and ground state.", "The gap in r²SCAN is typically 20 to 30% too narrow, by our tests."], "values": {"surface_energy_J_per_m2": 0.88, "ionisation_energy_eV": 6.87, "electron_affinity_eV": 1.88, "ionisation_energy_hse06_eV": 7.68, "electron_affinity_hse06_eV": 1.24, "gap_at_face_eV": 4.21, "filled_surface_states_above_valence_top_eV": 0.44, "empty_surface_states_below_conduction_bottom_eV": 0.34, "tensile_surface_stress_averaged_over_directions_N_per_m": 1.7, "outer_atoms_move_out_from_slab_middle_A": {"O": -0.13}}, "structure": {"cell": {"a": 7.732, "b": 9.886, "c": 12.071, "beta": 105.33}, "sites": [["La", "4e", 0, 0.0372, 0.25], ["Sc", "4e", 0, 0.575, 0.25], ["Sc", "8f", 0.0487, 0.2509, 0.5258], ["B", "8f", 0.2014, 0.3056, 0.2258], ["B", "8f", 0.246, 0.025, 0.0002], ["O", "8f", 0.0684, 0.24, 0.1468], ["O", "8f", 0.0994, 0.0922, 0.9334], ["O", "8f", 0.11, 0.4062, 0.9313], ["O", "8f", 0.1634, 0.2716, 0.7061], ["O", "8f", 0.2025, 0.4428, 0.2417], ["O", "8f", 0.245, 0.1145, 0.4934]], "relaxed_in": "r²SCAN", "starting_structure": "a measured one from the Crystallography Open Database", "slab": {"atoms": 120, "thickness_A": 17.5, "surface_cell": {"a": 6.28, "b": 12.5, "gamma": 77.1}}}, "ground_state": {"method": "r²SCAN", "program": "dft", "energy_above_hull_meV_per_atom": 0, "magnetic_order": "none"}, "notes_on_the_results": {"notes": ["Another cut of this face gives 0.89 J/m²."]}, "run_times": {"this_property": ["The learned potential PET-OMat, first guess at the structure, which DFT may not use (40 atoms): 9 s on 4 vCPUs (Intel Xeon).", "The learned potential PET-OMat, screening and relaxations of candidate slabs, 4 runs: from 8 s (at most 128 atoms) to 18 min (at most 128 atoms, 13 faces) on 16 vCPUs (AMD EPYC), summing to 27 min.", "r²SCAN relaxation in a fixed cell, 8 runs (cell with vacuum): from 22 s (40 atoms, 9 k-points, 6 steps) to 1.7 min (240 atoms, 2 k-points, 8 steps) on 16 vCPUs (AMD EPYC), summing to 7.3 min.", "r²SCAN single point, 15 runs: from 12 s (80 atoms, 2 k-points, cell with vacuum) to 2.5 min (240 atoms, 6 k-points, cell with vacuum) on 16 vCPUs (AMD EPYC), summing to 9.7 min.", "r²SCAN single point (40 atoms, 4 k-points, cell with vacuum): 17 s on 4 vCPUs (AMD EPYC).", "r²SCAN single point with band energies, 4 runs (cell with vacuum): from 64 s (80 atoms, 16 k-points, bands at 20 k-points) to 5.9 min (240 atoms, 6 k-points, bands at 12 k-points) on 16 vCPUs (AMD EPYC), summing to 11 min.", "r²SCAN single point with band energies, 2 runs (40 atoms, bands at 1 k-point): 13 s (12 k-points) and 14 s (18 k-points) on 4 vCPUs (AMD EPYC).", "HSE06 single point with band energies (40 atoms, 12 k-points, bands at 1 k-point): 19 s on 16 vCPUs (AMD EPYC).", "HSE06 single point, 4 runs (cell with vacuum): from 24 s (40 atoms, 4 k-points) to 3.9 min (160 atoms, 2 k-points) on 16 vCPUs (AMD EPYC), summing to 5.8 min.", "Together these used 16 vCPU-hours.", "These runs were for 4 cuts of its faces together."]}}